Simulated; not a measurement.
{"formula": "NdP3O9", "space_group": "C222_1", "property": "electric field gradients and quadrupole couplings", "method": {"name": "r²SCAN", "program": "our DFT code", "known_error": "In our tests on 74 crystals, 83 quadrupole couplings of various elements lay typically 10% from the measured ones, and within 25% four times in five, though small ones can be far off."}, "notes": ["The gradients are for atoms at rest. Vzz is the tensor's principal value of largest size. A coupling is the size of eQVzz/h, for the isotope's tabulated quadrupole moment Q (Stone, IAEA, INDC(NDS)-0833, 2021). A site's number counts its element's sites in the structure's order.", "Any hyperfine field from the 4f moments of Nd is left out.", "The remaining notes are on the crystal's structure and ground state.", "Nd is calculated as trivalent, with its 4f electrons held in the core, so their moment and levels are left out. Its PAW file is pslibrary's, regenerated with an added f projector that was set by agreement with VASP.", "The gap in r²SCAN is usually too narrow, but the 4f levels that are left out, above all Pr's and Tb's, can really lie inside a wide gap, and make the real one narrower still."], "caution": "Some of these results are doubtful; see the notes after them.", "structure": {"cell": {"a": 8.556, "b": 11.214, "c": 7.319}, "sites": [["Nd", "4a", 0.1235, 0, 0], ["P", "4a", 0.7485, 0, 0], ["P", "8c", 0.01, 0.3254, 0.4535], ["O", "4b", 0, 0.3763, 0.25], ["O", "8c", 0.0202, 0.1957, 0.0404], ["O", "8c", 0.1384, 0.3911, 0.9564], ["O", "8c", 0.1531, 0.02, 0.6677], ["O", "8c", 0.1546, 0.3732, 0.5374]], "relaxed_in": "r²SCAN", "starting_structure": "a measured one from the Crystallography Open Database"}, "values": {"sites": {"Nd": {"Vzz_1e21_V_per_m2": null}, "P1": {"Vzz_1e21_V_per_m2": -4.85, "asymmetry": 0.97}, "P2": {"Vzz_1e21_V_per_m2": -8.12, "asymmetry": 0.6}, "O1": {"Vzz_1e21_V_per_m2": 13.7, "asymmetry": 0.33, "Vzz_axis": "along c", "isotope": "17O", "quadrupole_coupling_size_MHz": 8.5, "highest_NQR_line_MHz": 2.5}, "O2": {"Vzz_1e21_V_per_m2": 8.9, "asymmetry": 0.26, "Vzz_axis": "towards a neighbouring P", "isotope": "17O", "quadrupole_coupling_size_MHz": 5.51, "highest_NQR_line_MHz": 1.63}, "O3": {"Vzz_1e21_V_per_m2": 14.2, "asymmetry": 0.3, "Vzz_axis": "at 19° to its shortest bond (to P)", "isotope": "17O", "quadrupole_coupling_size_MHz": 8.79, "highest_NQR_line_MHz": 2.59}, "O4": {"Vzz_1e21_V_per_m2": 8.79, "asymmetry": 0.3, "Vzz_axis": "towards a neighbouring P", "isotope": "17O", "quadrupole_coupling_size_MHz": 5.44, "highest_NQR_line_MHz": 1.6}, "O5": {"Vzz_1e21_V_per_m2": 8.68, "asymmetry": 0.18, "Vzz_axis": "towards a neighbouring P", "isotope": "17O", "quadrupole_coupling_size_MHz": 5.37, "highest_NQR_line_MHz": 1.6}}}, "ground_state": {"method": "r²SCAN", "program": "our DFT code", "energy_above_hull_meV_per_atom": 0, "magnetic_order_without_4f_moments": "none"}, "notes_on_the_results": {"notes": ["In 10²¹ V/m², Vzz comes out as +10.3 (asymmetry 0.95) at Nd. That isn't given as a value, since the 4f electrons are frozen as a round shell, which leaves out their own gradient.", "By Löwdin's projections, O1's p orbital along the axis of Vzz holds 1.49 electrons, and the two across it 1.82 each on average; O2's p orbital along the axis of Vzz holds 1.55 electrons, and the two across it 1.77 each on average; O3's p orbital along the axis of Vzz holds 1.47 electrons, and the two across it 1.81 each on average. These counts move charge from anions to cations, so they compare only between sites with like neighbours, and to about 0.03 electron. In our tests such counts followed large changes of a gradient, but not always those of about 10%.", "Where the asymmetry is near 1, Vzz's sign and axis say little.", "The remaining notes are on the crystal's structure and ground state.", "Learned potentials relaxed some other structures of this formula and put them higher, and DFT didn't calculate them, so one may still be lower."]}, "run_times": {"this_property": ["Our DFT code, r²SCAN single point with electric field gradients (26 atoms, 128 k-points): 14 s on 16 vCPUs (AMD EPYC).", "Our DFT code, r²SCAN single point (26 atoms, 128 k-points): 22 s on 16 vCPUs (AMD EPYC).", "Together these used 9.6 vCPU-minutes."]}}